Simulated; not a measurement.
{"formula": "Sr5(AsO4)3F", "space_group": "P6_3/m", "property": "Seebeck coefficient against doping and temperature", "of": {"carriers": "electrons"}, "method": {"name": "Boltzmann equation at a constant relaxation time, on HSE06's bands with spin–orbit coupling, as our own script fitted them to its levels and r²SCAN's", "program": "The DFT code and BoltzTraP2 26.3.1", "known_error": "In our only tests with gaps over 1 eV in r²SCAN, on three oxides and TiCoSb, whose gaps reach 2.2 eV, it fell short of all 14 measured coefficients, typically by a third. Our checks add no k-points between the lines that a note describes, so a value can occasionally be off by several times what they show, above all where many bands cross near an edge, as in a supercell."}, "notes": ["Each mass is that of one parabolic band with as many electrons and the same conductivity or Seebeck coefficient.", "The values without an axis are for grains of all orientations side by side.", "While one sign of carrier conducts, the coefficient depends on how the relaxation time changes with energy, and not on its length. The second set of values has scattering in proportion to the density of states, which in doped crystals missed measurements by more, nearly always falling short, and sometimes had the wrong sign.", "The highest power factor is sought among the dopings of 10¹⁷ to 10²¹ per cm³ that give the coefficient the carriers' own sign, and leave the Fermi level within 0.5 eV of the gap.", "Doping only moves the Fermi level in the static crystal's bands, which is crude at 10²¹ per cm³. Phonon drag and polarons are left out, and whether the crystal can be so doped or so heated isn't calculated.", "The remaining notes are on the crystal's structure and ground state.", "The gap in r²SCAN is typically 20 to 30% too narrow, by our tests."], "caution": "Some of these results are doubtful; see the notes after them.", "structure": {"cell": {"a": 10, "c": 7.423}, "sites": [["Sr", "4f", "1/3", "2/3", 0.0008], ["Sr", "6h", 0.0104, 0.25, 0.25], ["As", "6h", 0.3997, 0.3684, 0.25], ["O", "6h", 0.1624, 0.6776, 0.25], ["O", "6h", 0.5299, 0.1251, 0.25], ["O", "12i", 0.0914, 0.3433, 0.5675], ["F", "2a", 0, 0, 0.25]], "relaxed_in": "r²SCAN", "starting_structure": "a measured one from the Crystallography Open Database"}, "values": {"net_doping_per_cm3": [1e+18, 1e+19, 1e+20, 1e+21], "seebeck_coefficient_microvolt_per_K": {"300 K": [-390, -201, -62, null], "600 K": [-481, -286, -115, null], "900 K": [-534, -338, -156, null]}, "seebeck_coefficient_with_scattering_by_density_of_states_microvolt_per_K": {"300 K": [-346, -161, -39, null], "600 K": [-433, -240, -79, null], "900 K": [-484, -288, -112, null]}, "seebeck_coefficient_by_axis_microvolt_per_K": {"a": {"300 K": [-390, -201, -62, null], "600 K": [-481, -286, -115, null], "900 K": [-534, -338, -155, null]}, "c": {"300 K": [-390, -201, -62, null], "600 K": [-480, -285, -115, null], "900 K": [-534, -338, -156, null]}}, "conductivity_over_relaxation_time_1e18_per_ohm_m_s": {"300 K": [0.062, 0.61, 5.8, null], "600 K": [0.06, 0.6, 5.7, null], "900 K": [0.058, 0.58, 5.6, null]}, "conductivity_over_relaxation_time_by_axis_1e18_per_ohm_m_s": {"a": {"300 K": [0.063, 0.63, 6.0, null], "600 K": [0.061, 0.61, 5.9, null], "900 K": [0.06, 0.59, 5.7, null]}, "c": {"300 K": [0.059, 0.58, 5.6, null], "600 K": [0.057, 0.57, 5.4, null], "900 K": [0.055, 0.55, 5.3, null]}}, "fermi_level_above_the_conduction_band_bottom_eV": {"300 K": [-0.05, 0.02, 0.17, null], "600 K": [-0.16, -0.03, 0.15, null], "900 K": [-0.29, -0.1, 0.13, null]}, "conductivity_mass_in_electron_masses": {"300 K": [0.46, 0.46, 0.48, null], "600 K": [0.47, 0.47, 0.49, null], "900 K": [0.49, 0.49, 0.5, null]}, "seebeck_mass_in_electron_masses": {"300 K": [0.45, 0.45, 0.46, null], "600 K": [0.45, 0.45, 0.46, null], "900 K": [0.46, 0.46, 0.46, null]}, "highest_power_factor_over_relaxation_time_1e10_W_per_m_K2_s": {"300 K": 2.8, "600 K": 7.7, "900 K": 14}, "doping_at_that_power_factor_per_cm3": {"300 K": 3e+19, "600 K": 7e+19, "900 K": 1e+20}, "seebeck_coefficient_at_that_power_factor_microvolt_per_K": {"300 K": -132, "600 K": -134, "900 K": -137}, "gap_of_these_bands_eV": 6.1}, "ground_state": {"method": "r²SCAN", "program": "dft", "energy_above_hull_meV_per_atom": 0, "magnetic_order": "none"}, "notes_on_the_results": {"notes": ["The bands are r²SCAN's, corrected by a fit to HSE06's own levels at 34 k-points. Near the edges the fit misses a point that is left out of it by about 3 meV, on average.", "The bands have a gap of 6.10 eV, against a gap of 4.95 eV in r²SCAN with spin–orbit coupling.", "Within 0.3 eV of their bottom, the conduction bands have minima at Γ (one valley).", "The sums count the calculated bands' states within 1.2 eV of the band edges, with BoltzTraP2's limit on the Fermi function's argument (fd._FD_XMAX) set to 60. For the second set, our script finds the mean squared velocity at each energy in bins of 0.005 meV, on up to eight randomly shifted k-meshes.", "BoltzTraP2 interpolated the bands from 125 k-points that symmetry leaves distinct, and misses further points near the edges by about 1 meV. The crystal's lattice planes lie up to 8.7 Å apart, so each k-point near a band edge was put on a line of 16 across the zone, at right angles to those planes. As a check, the sums were repeated with lines of half as many, with other random shifts. That changes the given tables of Seebeck coefficients and conductivities by 1% or less, with a coefficient's size taken as at least 86 μV/K and at most 500.", "A null Seebeck coefficient at one doping is where the Fermi level would lie over 0.5 eV beyond the gap, which wasn't calculated."]}, "run_times": {"this_property": ["r²SCAN+SOC single point with band energies, 4 runs (42 atoms, 3×3×3 k-mesh): from 40 s (bands at 4 k-points) to 2.5 min (bands at 39 k-points) on 16 vCPUs (Intel Xeon), summing to 4.7 min.", "Gaussian-process model of a hybrid's correction to the bands, 3 runs: 1 to 2 s each on 4 vCPUs (AMD EPYC), summing to 4 s.", "HSE06+SOC single point with band energies, 5 runs (42 atoms, 12 k-points, bands at 6 k-points, light settings): 22 to 29 min each on 8 vCPUs (Intel Xeon), summing to 2.1 h.", "r²SCAN+SOC single point with band energies, 3 runs (42 atoms, 3×3×3 k-mesh): from 85 s (bands at 33 k-points) to 1.7 min (bands at 32 k-points) on 16 vCPUs (Intel Xeon), summing to 4.7 min.", "BoltzTraP2, band interpolation and Boltzmann transport, 2 runs (42 atoms): 23 s (32 bands, 73 irreducible k-points) and 26 s (33 bands, 125 irreducible k-points) on 4 vCPUs (AMD EPYC).", "BoltzTraP2, band interpolation and search for valleys (42 atoms, 33 bands, 33 irreducible k-points): 3 s on 4 vCPUs (AMD EPYC).", "Together these used 19 vCPU-hours."]}}